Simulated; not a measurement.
{"material": "amorphous SiO₂/largely crystalline HfO₂ with an oxide layer of 50% Ho and 50% Lu", "family": "dipole layers between amorphous silica and largely crystalline hafnia", "design": {"dopant": "Lu", "codopant": "Ho", "share": 50}, "added_cations_1e14_per_cm2": {"Ho": 3.63, "Lu": 3.63}, "method": "Learned potentials made this structure. NEP89 quenched the two films, and PET-MAD relaxed them, and then, with every mass set to 25 u, melted the middle of the stack at 5000 K, held it at 3200 K for 4.5 ps, cooled it to 1400 K in 9 ps and then to 100 K, and relaxed it. r²SCAN in our DFT code at 500 eV (PAW, Γ point, dipole correction) then relaxed it for up to 12 steps, towards 0.12 eV/Å. Atoms tagged 0 stayed where the potentials put them, and those tagged 2 moved as one body. The undoped stacks' and crystalline oxides' values were calculated beforehand in our DFT code, with the same PAW files. A threshold shift is the vacuum step of a blank, which is the same stack with a layer of HfO₂, less this stack's. The learned potential is poor for open 4f shells, so it melted Y in place of Ho, and only the DFT relaxation tells the two apart. There Ho is trivalent, with its 4f electrons held in the core, so their levels are left out of the gap.", "check_against_measurements": "This method missed its check: for six elements, differences between mean shifts were 0.32 V off, where 0.25 was allowed and predicting no change gives 0.44. That supports a large change's direction, and not its size. The other quantities are unchecked. No measured shift was compared for Ho. No measured shift was compared for Lu.", "limits": "There is no silicon channel, gate metal or fixed charge, and the layer was put at the interface by hand. The potentials have no explicit long-range electrostatics. PET-MAD's energies favour large dipoles more than r²SCAN's do, so it probably exaggerates differences between layers. The slab's free faces can set its gap. The melt's height is fixed by an assumed volume for each oxide, which the added thickness mostly repeats.", "note": "This is one small glass. Its step scatters from glass to glass by 0.6 to 1.2 V, depending on the layer, so only the mean of many is a prediction. A state's shares are as our DFT code divides it among the atoms, and another division would give other shares.", "caution": "Some of these results are doubtful; see the notes after them.", "zero_of_the_shifts": "The blank only adds HfO₂ to HfO₂, which should shift nothing, yet its vacuum step lies 0.26 ± 0.05 V from that of the stack with no layer, for an unknown cause. So the zero of these shifts is unsure by about that much, and those from the blank were mostly more negative than the measured ones. This layer's mean shift is negative from the blank and positive from the stack with no layer, so the calculation doesn't show which way it moves a threshold.", "threshold_shift_of_all_cells_V": {"mean": -0.219, "standard_error": 0.072, "cells": 128, "mean_from_the_stack_with_no_layer": 0.046}, "r2SCAN": {"vacuum_step_hafnia_less_silica_eV": -2.18, "slab_gap_eV": 3.445, "highest_filled_state_shares": {"O": 0.96, "Si": 0.01, "Hf": 0.01, "Ho": 0.01, "Lu": 0.01}, "lowest_empty_state_shares": {"O": 0.42, "Si": 0.0, "Hf": 0.57, "Ho": 0.01, "Lu": 0.0}, "threshold_shift_V": 0.798, "largest_force_left_eV_per_angstrom": 1.202, "dopants": {"Ho": {"effective_coordination_number": 5.49, "oxygen_bond_angstrom": 2.247, "share_of_its_oxygens_on_Si": 0.32, "share_of_its_oxygens_on_Hf": 0.68}, "Lu": {"effective_coordination_number": 5.39, "oxygen_bond_angstrom": 2.2, "share_of_its_oxygens_on_Si": 0.5, "share_of_its_oxygens_on_Hf": 0.61}}, "Si_O_Si_bridges": 42, "oxygens_on_one_Si": 12, "O_O_bonds": 0}, "structure_from_the_learned_potentials": {"cell_angstrom": [10.5, 10.5, 29.0], "elements": "O O O O O O O O Si O Si O O O Si O Si O O Si O Si O O Si Si Si O O O Si O O O Si O Si O O O Si O O O O O O O O Si Si Si Si O Si O O O O Si O O Si O Si O Si O O O Si Si Hf O O Hf Hf O O O O Hf O O O O O Hf O Hf O O O O Hf O O Hf O Hf O Hf O O O O O O Hf O O O O Hf Hf Hf O Hf O O Hf O O O Hf O Hf O O O Hf Hf O O Hf O Hf O O O Hf O Hf O O O Ho Ho O O O O O O Lu Ho Lu Lu O O Ho O O Lu", "tags": "00101010110110110010100000011110010101010110100010100010111100111010101121212222121221211112112121121212221122221211212211212212212211211112121111111111111111111111", "positions_angstrom": [[5.346, 7.885, 5.486], [6.791, 5.822, 5.887], [7.693, 10.21, 10.516], [0.037, 2.566, 6.702], [6.035, 6.304, 11.857], [3.437, 4.273, 8.121], [8.216, 5.03, 12.203], [1.665, 0.792, 5.734], [5.507, 2.31, 10.808], [0.777, 4.068, 15.535], [1.586, 2.216, 6.496], [7.252, 5.089, 9.811], [1.561, 10.178, 10.031], [2.336, 8.826, 7.232], [7.933, 0.892, 9.441], [1.766, 3.544, 9.977], [7.77, 0.373, 6.334], [4.191, 5.452, 5.862], [8.778, 4.925, 14.682], [1.474, 7.513, 7.709], [5.849, 3.736, 11.548], [8.383, 5.905, 6.156], [7.542, 0.557, 7.93], [5.347, 9.317, 7.682], [9.937, 8.491, 5.946], [5.214, 8.133, 8.797], [2.143, 9.734, 5.871], [10.36, 6.602, 13.33], [5.522, 8.79, 12.423], [5.193, 1.22, 11.915], [0.236, 0.473, 10.548], [5.153, 6.782, 7.882], [8.458, 3.424, 8.021], [0.116, 4.23, 12.337], [2.932, 2.97, 8.936], [0.089, 1.878, 17.5], [5.375, 6.476, 6.284], [8.002, 8.141, 11.954], [8.534, 5.994, 7.781], [3.868, 8.562, 9.657], [9.028, 3.075, 6.523], [9.286, 10.252, 15.532], [0.397, 1.958, 11.363], [8.937, 9.77, 6.035], [9.816, 4.407, 9.864], [9.098, 7.178, 5.409], [3.725, 9.862, 5.43], [1.899, 6.135, 6.929], [9.604, 0.98, 9.464], [8.52, 4.809, 8.891], [6.408, 7.85, 11.536], [2.922, 4.879, 6.69], [5.168, 9.394, 6.054], [10.449, 7.977, 7.4], [8.479, 9.673, 11.814], [0.84, 8.941, 5.167], [6.358, 7.985, 9.9], [3.728, 5.726, 17.909], [6.912, 2.045, 9.954], [0.365, 3.583, 10.798], [6.382, 10.398, 5.621], [2.355, 1.893, 7.882], [2.342, 8.648, 10.259], [4.217, 2.444, 9.776], [8.445, 0.736, 14.561], [8.192, 1.866, 5.826], [3.151, 2.3, 14.993], [2.261, 3.598, 5.898], [1.587, 7.505, 9.321], [8.988, 4.465, 5.671], [9.437, 5.314, 13.227], [6.831, 4.992, 11.377], [3.953, 2.358, 23.408], [5.4, 2.602, 18.707], [2.664, 4.111, 23.778], [2.542, 9.335, 19.578], [1.287, 4.11, 22.308], [0.165, 9.36, 22.012], [7.945, 5.853, 21.818], [7.939, 9.355, 21.817], [1.285, 0.465, 20.217], [3.95, 9.358, 23.409], [2.361, 2.419, 18.701], [5.418, 5.859, 22.01], [5.104, 7.608, 23.829], [3.522, 9.169, 14.638], [2.691, 9.358, 21.826], [10.312, 7.316, 17.436], [5.813, 7.853, 16.123], [7.645, 2.26, 19.48], [0.873, 8.174, 15.931], [7.909, 7.607, 23.77], [6.58, 0.705, 20.28], [7.766, 2.177, 17.489], [1.286, 7.611, 22.31], [4.03, 4.414, 20.066], [2.658, 0.608, 23.78], [9.208, 9.393, 19.846], [1.664, 7.558, 20.156], [3.955, 5.858, 23.406], [9.402, 7.258, 19.554], [6.538, 4.11, 22.303], [9.225, 2.148, 14.555], [10.35, 7.611, 23.833], [5.106, 4.109, 23.831], [2.661, 7.611, 23.781], [7.538, 9.191, 18.851], [4.314, 8.27, 19.498], [9.198, 9.358, 23.401], [2.695, 5.862, 21.825], [0.168, 2.361, 22.012], [5.414, 9.361, 22.013], [6.092, 4.294, 16.683], [9.2, 2.36, 23.402], [3.83, 8.18, 16.223], [3.778, 2.357, 19.93], [5.101, 0.61, 23.833], [2.377, 4.955, 16.354], [7.908, 0.611, 23.766], [10.348, 0.609, 23.83], [8.461, 5.487, 19.483], [1.82, 1.309, 15.113], [7.911, 4.112, 23.779], [6.808, 6.189, 18.566], [6.531, 0.61, 22.301], [7.942, 2.367, 21.818], [5.562, 9.782, 19.242], [0.17, 5.861, 22.017], [10.352, 4.108, 23.832], [9.235, 0.905, 19.774], [1.285, 0.61, 22.308], [9.2, 5.857, 23.404], [1.263, 4.178, 20.224], [6.91, 0.684, 15.148], [6.534, 7.61, 22.3], [3.96, 0.343, 19.899], [2.44, 5.692, 19.622], [9.08, 5.362, 17.51], [6.861, 4.141, 20.129], [2.693, 2.356, 21.826], [5.427, 4.748, 18.539], [5.415, 2.361, 22.012], [0.451, 2.247, 19.394], [9.293, 3.564, 19.462], [1.24, 5.814, 17.857], [0.004, 9.22, 18.323], [0.847, 10.41, 16.538], [7.323, 6.048, 16.132], [4.488, 1.439, 14.926], [8.084, 0.089, 13.095], [2.986, 6.516, 15.281], [10.072, 9.934, 11.625], [5.521, 10.432, 17.416], [3.477, 3.256, 16.306], [5.742, 2.069, 16.6], [7.389, 9.434, 16.612], [0.736, 2.723, 13.799], [5.211, 10.478, 13.534], [8.647, 7.704, 16.469], [2.229, 8.305, 11.809], [1.659, 7.71, 13.784], [2.757, 3.235, 13.752], [2.716, 9.361, 17.564], [9.403, 3.403, 16.494]]}, "structure_after_r2SCAN": {"cell_angstrom": [10.5, 10.5, 29.0], "elements": "O O O O O O O O Si O Si O O O Si O Si O O Si O Si O O Si Si Si O O O Si O O O Si O Si O O O Si O O O O O O O O Si Si Si Si O Si O O O O Si O O Si O Si O Si O O O Si Si Hf O O Hf Hf O O O O Hf O O O O O Hf O Hf O O O O Hf O O Hf O Hf O Hf O O O O O O Hf O O O O Hf Hf Hf O Hf O O Hf O O O Hf O Hf O O O Hf Hf O O Hf O Hf O O O Hf O Hf O O O Ho Ho O O O O O O Lu Ho Lu Lu O O Ho O O Lu", "tags": "00101010110110110010100000011110010101010110100010100010111100111010101121212222121221211112112121121212221122221211212211212212212211211112121111111111111111111111", "positions_angstrom": [[5.346, 7.885, 5.486], [6.791, 5.822, 5.887], [7.766, 10.017, 10.343], [0.037, 2.566, 6.702], [6.051, 6.154, 11.818], [3.437, 4.273, 8.121], [8.222, 4.84, 12.05], [1.665, 0.792, 5.734], [5.498, 2.182, 10.737], [0.594, 3.706, 15.592], [1.586, 2.216, 6.496], [7.19, 4.987, 9.745], [1.663, 10.214, 9.899], [2.336, 8.826, 7.232], [7.975, 0.818, 9.424], [1.787, 3.512, 9.995], [7.77, 0.373, 6.334], [4.191, 5.452, 5.862], [8.808, 4.789, 14.489], [1.474, 7.513, 7.709], [5.813, 3.584, 11.542], [8.383, 5.905, 6.156], [7.542, 0.557, 7.93], [5.347, 9.317, 7.682], [9.937, 8.491, 5.946], [5.214, 8.133, 8.797], [2.143, 9.734, 5.871], [10.379, 6.468, 13.072], [5.776, 8.606, 12.457], [5.104, 1.012, 11.717], [0.284, 0.401, 10.422], [5.153, 6.782, 7.882], [8.458, 3.424, 8.021], [0.104, 4.064, 12.297], [2.932, 2.97, 8.936], [-0.022, 1.384, 17.231], [5.375, 6.476, 6.284], [8.139, 7.946, 11.799], [8.534, 5.994, 7.781], [3.908, 8.582, 9.664], [9.028, 3.075, 6.523], [9.177, 9.941, 15.272], [0.397, 1.853, 11.278], [8.937, 9.77, 6.035], [9.837, 4.391, 9.84], [9.098, 7.178, 5.409], [3.725, 9.862, 5.43], [1.899, 6.135, 6.929], [9.634, 0.948, 9.383], [8.52, 4.809, 8.891], [6.539, 7.662, 11.47], [2.922, 4.879, 6.69], [5.168, 9.394, 6.054], [10.449, 7.977, 7.4], [8.598, 9.482, 11.608], [0.84, 8.941, 5.167], [6.372, 7.882, 9.868], [3.702, 5.261, 17.58], [6.968, 1.942, 10.008], [0.354, 3.488, 10.748], [6.382, 10.398, 5.621], [2.355, 1.893, 7.882], [2.378, 8.688, 10.211], [4.244, 2.415, 9.701], [8.351, 0.47, 14.338], [8.192, 1.866, 5.826], [3.07, 2.092, 14.901], [2.261, 3.598, 5.898], [1.616, 7.512, 9.322], [8.988, 4.465, 5.671], [9.44, 5.193, 13.049], [6.802, 4.827, 11.308], [3.864, 1.852, 23.064], [5.348, 2.085, 18.406], [2.575, 3.605, 23.434], [2.386, 8.88, 19.227], [1.198, 3.604, 21.964], [0.076, 8.854, 21.667], [7.856, 5.347, 21.473], [7.85, 8.849, 21.472], [1.174, -0.034, 19.903], [3.86, 8.852, 23.064], [2.267, 1.84, 18.433], [5.329, 5.353, 21.666], [5.014, 7.102, 23.485], [3.401, 8.914, 14.494], [2.602, 8.852, 21.481], [10.233, 6.94, 17.112], [5.789, 7.409, 15.808], [7.532, 1.737, 19.172], [0.716, 7.869, 15.609], [7.82, 7.101, 23.425], [6.476, 0.18, 19.948], [7.66, 1.438, 17.215], [1.197, 7.105, 21.965], [3.929, 3.902, 19.714], [2.569, 0.102, 23.435], [9.068, 8.932, 19.515], [1.585, 7.073, 19.834], [3.866, 5.352, 23.062], [9.268, 6.846, 19.325], [6.449, 3.604, 21.959], [9.037, 1.93, 14.504], [10.261, 7.105, 23.489], [5.016, 3.603, 23.486], [2.572, 7.105, 23.437], [7.431, 8.784, 18.449], [4.176, 7.784, 18.954], [9.109, 8.852, 23.056], [2.606, 5.356, 21.48], [0.078, 1.854, 21.668], [5.325, 8.854, 21.669], [6.283, 3.776, 16.466], [9.111, 1.853, 23.057], [3.852, 7.911, 16.051], [3.711, 1.846, 19.614], [5.012, 0.103, 23.488], [2.361, 4.603, 16.002], [7.819, 0.105, 23.421], [10.259, 0.103, 23.485], [8.348, 5.069, 19.195], [1.783, 1.065, 14.856], [7.822, 3.605, 23.434], [6.675, 5.751, 18.351], [6.442, 0.104, 21.956], [7.852, 1.861, 21.473], [5.44, 9.286, 18.85], [0.081, 5.355, 21.672], [10.263, 3.602, 23.487], [9.152, 0.453, 19.526], [1.195, 0.104, 21.963], [9.11, 5.351, 23.059], [1.147, 3.712, 19.862], [6.773, 0.277, 14.77], [6.445, 7.104, 21.955], [3.872, -0.178, 19.603], [2.357, 5.229, 19.255], [8.995, 5.066, 17.265], [6.78, 3.64, 19.813], [2.604, 1.85, 21.482], [5.352, 4.251, 18.222], [5.326, 1.854, 21.668], [0.358, 1.762, 19.1], [9.16, 3.091, 18.946], [1.227, 5.532, 17.531], [-0.056, 8.797, 18.044], [0.743, 10.037, 16.226], [7.28, 5.694, 15.866], [4.419, 1.348, 14.548], [8.315, 0.025, 12.799], [2.919, 6.292, 15.083], [10.183, 9.703, 11.348], [5.29, 9.858, 16.993], [3.49, 2.87, 16.275], [5.694, 1.634, 16.293], [7.291, 9.049, 16.229], [0.526, 2.553, 13.82], [4.804, 10.17, 13.254], [8.556, 7.358, 16.186], [2.32, 8.437, 11.783], [1.674, 7.51, 13.618], [2.585, 3.297, 13.973], [2.546, 9.058, 17.248], [9.231, 3.001, 16.486]]}, "notes_on_the_results": {"known_limit": "Where our DFT code holds a lanthanide's 4f shell in the core, it uses pslibrary's PAW files with an added f projector. That projector was set by agreement with VASP, so a repeat in VASP isn't wholly independent. "}, "run_times": ["melt and quench of 2 cells with the learned potential PET-MAD, 64 runs (164 atoms): 3,390 to 8,119 s each on 4 vCPUs (AMD EPYC).", "r²SCAN relaxation in our DFT code, 128 runs (164 atoms): 139 to 1,400 s each on 16 vCPUs (AMD EPYC, Intel Xeon).", "HSE06 single point in our DFT code, 4 runs (164 atoms): 642 to 1,086 s each on 16 vCPUs (AMD EPYC, Intel Xeon)."]}